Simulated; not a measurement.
{"formula": "RbK2GdV2O8", "space_group": "P-3m1", "property": "magnetic ordering temperature, exchange couplings and magnons", "method": {"name": "r²SCAN fit to collinear orders' energies, with a classical Monte Carlo", "program": "The DFT code and UppASD 6.0.2", "known_error": "Our tests had too few crystals with such spins to give its error."}, "notes": ["These values belong to the calculated collinear order, which may well not be the real one, and another order would have others.", "The couplings are from the energies of collinear orders, with the relaxed crystal held. 6 runs were made, in cells of up to 28 atoms. The k-meshes have 18 to 36 points.", "The model leaves out anisotropy, which can hold a collinear order against a small gain.", "The Curie–Weiss temperature is much rougher than an ordering temperature, and can have the wrong sign where couplings compete.", "A coupling's neighbours are the number of such pairs that an atom of its first site has, on average.", "With the same couplings, quantum spins S would have mean-field and Curie–Weiss temperatures (S + 1)/S times as large as these classical ones.", "The model leaves out the spins' dipolar energy, which matters where they order at a few kelvin.", "The remaining notes are on the crystal's structure and ground state.", "In a wide-gap oxide of Ti, V, Nb, Ta, Mo or W, the gap in r²SCAN is typically 0 to 15% below the measured edge of absorption, by our tests.", "r²SCAN can choose the wrong magnetic order, or give one to a crystal that really has none."], "caution": "Some of these results are doubtful; see the notes after them.", "structure": {"cell": {"a": 5.979, "c": 7.655}, "sites": [["Rb", "1a", 0, 0, 0], ["K", "2d", "1/3", "2/3", 0.3111], ["Gd", "1b", 0, 0, 0.5], ["V", "2d", "1/3", "2/3", 0.7579], ["O", "2d", "1/3", "2/3", 0.9732], ["O", "6i", 0.1767, 0.8233, 0.6778]], "relaxed_in": "r²SCAN", "starting_structure": "a measured one from the Crystallography Open Database"}, "values": {"curie_temperature_K": null, "mean_field_temperature_K": null, "curie_weiss_temperature_K": -1.7, "model_keeps_the_order": false, "magnon_bandwidth_meV": null, "mean_spins_with_what_they_induce_μB": {"Gd": 7.0}, "chief_couplings": [{"pair": "Gd–Gd", "distance_Å": 5.98, "neighbours": 6, "J_meV": -0.07}]}, "ground_state": {"method": "r²SCAN", "program": "dft", "energy_above_hull_meV_per_atom": 2, "magnetic_order": "ferromagnetic", "kind_of_order_is_decided_in_this_method": false}, "notes_on_the_results": {"notes": ["They are fitted to E = −Σ J e·e over pairs of unit vectors, so a positive J favours parallel spins. There are 2 couplings, out to 7.7 Å, which take in those of longer bonds. Of the couplings, 1 is too small to tell from none, and taken as none. The fit misses the energies by 0.00 meV per spin, where those energies span 0.28 meV per spin. One of the orders lies 0.28 meV per spin below the calculated order.", "All of one atom's couplings add up to: Gd −0.43 meV.", "Cooled in UppASD, the model ends in a spiral or canted state, 0.32 meV per spin below this order. In that state the Gd–Gd pairs at 5.98 Å that are parallel in this order have a mean cosine of −0.50.", "In a classical Monte Carlo (UppASD) the cooled state orders at 0.26 K, against 0.83 K in mean field. Since that state isn't the collinear order that was calculated, neither of its temperatures is given as a value. In one direction its order has next to no stiffness, since its layers or chains are hardly coupled or since couplings cancel, and a lone layer or chain of such spins never quite orders. So the Monte Carlo's figure is only an estimate: the temperature at which the order spreads across the finite sample that was simulated, or across one of its layers. Whether and where the real crystal orders would depend on its anisotropy and on quantum fluctuations, which are left out.", "The remaining notes are on the crystal's structure and ground state.", "The magnetic order is undecided, since the lowest states are too close to rank with confidence.", "The gap depends on the order: in r²SCAN and on the same k-points, another state, with opposed spins and no net moment, has a gap that is 0.05 eV wider."]}, "run_times": {"this_property": ["r²SCAN single point, 2 runs (28 atoms, 24 k-points, spin-polarised): 10 to 12 s each on 16 vCPUs (AMD EPYC).", "r²SCAN single point, 4 runs (28 atoms, spin-polarised): from 23 s (36 k-points) to 34 s (18 k-points) on 4 vCPUs (AMD EPYC), summing to 1.9 min.", "UppASD, classical Heisenberg Monte Carlo temperature scan with the model's ground state (1 spin and 3 couplings per cell, supercells of some thousands of spins): 37 s on 16 vCPUs (AMD EPYC).", "Together these used 23 vCPU-minutes."]}}